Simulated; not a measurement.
{"formula": "Si(CN2)2", "space_group": "Pn-3m", "property": "electric field gradients and quadrupole couplings", "method": {"name": "r²SCAN", "program": "dft", "known_error": "In our tests on 74 crystals, 83 quadrupole couplings of various elements lay typically 10% from the measured ones, and within 25% four times in five, though small ones can be far off."}, "notes": ["The gradients are for atoms at rest. Vzz is the tensor's principal value of largest size. A coupling is the size of eQVzz/h, for the isotope's tabulated quadrupole moment Q (Stone, IAEA, INDC(NDS)-0833, 2021).", "The remaining notes are on the crystal's structure and ground state.", "The gap in r²SCAN is typically 20 to 30% too narrow, by our tests."], "structure": {"origin_choice": 2, "cell": {"a": 6.641}, "sites": [["Si", "2a", 0.25, 0.25, 0.25], ["C", "4b", 0, 0, 0], ["N", "8e", 0.1043, 0.1043, 0.1043]], "relaxed_in": "r²SCAN", "starting_structure": "a calculated one from the Materials Project"}, "values": {"sites": {"Si": {"Vzz_1e21_V_per_m2": 0.0}, "C": {"Vzz_1e21_V_per_m2": -3.18, "asymmetry": 0.0}, "N": {"Vzz_1e21_V_per_m2": 4.3, "asymmetry": 0.0, "Vzz_axis": "along ⟨111⟩ (towards a neighbouring C)", "isotope": "14N", "quadrupole_coupling_size_MHz": 2.12, "highest_NQR_line_MHz": 1.59}}}, "ground_state": {"method": "r²SCAN", "program": "dft", "energy_above_hull_meV_per_atom": 222, "magnetic_order": "none"}, "notes_on_the_results": {"notes": ["By Löwdin's projections, N's p orbital along the axis of Vzz holds 1.33 electrons, and the two across it 1.48 each on average. These counts move charge from anions to cations, so they compare only between sites with like neighbours, and to about 0.03 electron. So small an imbalance says little about the gradient."]}, "run_times": {"this_property": ["r²SCAN single point with electric field gradients (14 atoms, 128 k-points): 4 s on 4 vCPUs (AMD EPYC).", "r²SCAN single point (14 atoms, 128 k-points): 4 s on 4 vCPUs (AMD EPYC).", "Together these used 32 vCPU-seconds."]}}